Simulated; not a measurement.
{"formula": "ScIr", "space_group": "Pm-3m", "property": "phonon-limited electrical resistivity", "method": {"name": "Harmonic phonons and their coupling to the electrons by linear response in PBEsol, with spin–orbit coupling, and then the Boltzmann equation, whose result our own script scales to the converged plasma energy", "program": "dft", "known_error": "In our tests on 16 heavy metals it gave 0.6 to 1.3 times the measured resistivities, and typically 0.85 times."}, "notes": ["The mesh of phonons stands for a supercell 14 Å wide. The electrons' smearing of 0.4 eV, with which the phonons were calculated, can hide a weak charge-density wave. For the sums over the Fermi surface, the phonons and their coupling were interpolated onto a much denser mesh.", "The wire is a square one along an edge of the cubic cell, whose walls scatter every electron diffusely. Wires in other directions may differ: in our two tests on cubic metals, they gave up to 7% more in NiAl, and about twice as much in ReO₃.", "In our tests on 19 superconductors, which were without spin–orbit coupling, λ in PBEsol missed the value inferred from experiment by a factor of 1.4 on average.", "It's in PBEsol since we don't run r²SCAN's linear response with spin–orbit coupling."], "caution": "Some of these results are doubtful; see the notes after them.", "values": {"resistivity_300K_microohm_cm": 5.0, "resistivity_rise_300K_percent_per_K": 0.37, "resistivity_77K_microohm_cm": 0.82, "resistivity_of_8nm_wire_along_best_of_three_axes_300K_microohm_cm": 34, "current_weighted_mean_free_path_300K_nm": 78, "drude_lifetime_300K_fs": 110, "electronic_thermal_conductivity_by_wiedemann_franz_300K_W_per_m_K": 150, "plasma_energy_eV": 3.0, "root_mean_square_fermi_speed_1e6_m_per_s": 0.55, "states_of_both_spins_at_fermi_level_per_eV_per_atom": 0.18, "electron_phonon_coupling_lambda": 0.04, "transport_electron_phonon_coupling": 0.04, "phonon_energy_below_which_half_of_the_transport_coupling_lies_meV": 14, "phonon_energy_below_which_half_of_the_resistivity_at_77K_lies_meV": 12}, "structure": {"cell": {"a": 3.212}, "sites": [["Sc", "1a", 0, 0, 0], ["Ir", "1b", 0.5, 0.5, 0.5]], "relaxed_in": "r²SCAN", "starting_structure": "a measured one from the Crystallography Open Database"}, "ground_state": {"method": "r²SCAN", "program": "dft", "energy_above_hull_meV_per_atom": 0, "magnetic_order": "none"}, "notes_on_the_results": {"notes": ["A separate calculation in r²SCAN, without spin–orbit coupling, gave 3.2 μΩ cm at 300 K, so either value may be well off.", "The values aren't for the structure given, but for the one to which it relaxes again in PBEsol without spin–orbit coupling, where its volume is 2.1% smaller.", "In μΩ cm, the resistivity is 1207 times the transport coupling, λ_tr, over the square of the plasma energy in eV, times 0.95 for how fully 300 K excites the phonons, and times 0.99 for the rest: the current favours the states that scatter least, and the bands change within kT of the Fermi level. The rise with temperature and the value at 77 K are by Ziman's formula, which at 77 K lay 10 to 80% above the full Boltzmann equation in our tests.", "The mean free path isn't scaled to the converged plasma energy, and its convergence with the mesh for the Fermi surface wasn't checked. With an eighth of the points on the mesh for the Fermi surface, the resistivity comes out 2% lower, and the wire's differs by 1%. The full mesh's density of states is within 3% of the converged one. The phonons' own mesh wasn't refined. At q = (0.5, 0, 0) and q = (0.5, 0.5, 0) in the reciprocal axes of the cell that is given, where a distortion would double the primitive cell, the phonons are merely interpolated, so an instability there could be missed."]}, "run_times": {"this_property": ["PBEsol single point (2 atoms, 256 k-points): 4 s on 4 vCPUs (Intel Xeon).", "PBEsol relaxation, 2 runs (2 atoms): 9 s (2,916 k-points, 5 steps) and 15 s (6,912 k-points, 4 steps) on 4 vCPUs (Intel Xeon).", "PBEsol+SOC DFPT electron–phonon coupling with its ground state, Boltzmann resistivity and Eliashberg equations (2 atoms, 1,458 k-points, 54-point q-mesh, 35,152-point fine k- and q-mesh): 9.9 min on 60 vCPUs (Intel Xeon).", "Together these used 10 vCPU-hours."]}}